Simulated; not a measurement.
{"formula": "LiTaO3", "space_group": "R3c", "property": "the gap in a hybrid made for molecules, with unscreened exchange at long range", "method": {"name": "a long-range corrected hybrid, starting from the crystal as relaxed in r²SCAN", "program": "dft", "settings": {"hybrid": "CAM-B3LYP"}, "run_in": "CAM-B3LYP", "as_run": ["The DFT code calculated the crystal as relaxed in r²SCAN, with no atom moved, in CAM-B3LYP, which has 19% exact exchange at short range and 65% at long range, with parameters fitted to molecules."], "in_general": "CAM-B3LYP (Yanai et al., 2004) and LC-ωPBE (Vydrov and Scuseria, 2006) lack a crystal's screening. Spin–orbit coupling and zero-point motion are left out. Allowing for those, in our tests CAM-B3LYP's gaps were 1 to 3 eV too wide in semiconductors and main-group oxides, and LC-ωPBE's 4 to 5, reaching 5 and 7 with partly filled d shells. CAM-B3LYP was within about 1 eV in alkali halides and alkaline-earth fluorides. The DFT code gives the levels and the moments. Our own scripts find the band edges, taking levels between the k-mesh's points from a like hybrid of shorter range."}, "notes": ["The DFT code calculated the crystal as relaxed in r²SCAN, with no atom moved, in CAM-B3LYP, which has 19% exact exchange at short range and 65% at long range, with parameters fitted to molecules."], "structure": {"cell": {"a": 5.136, "c": 13.8}, "sites": [["Li", "6a", 0, 0, 0], ["Ta", "6a", 0, 0, 0.2168], ["O", "18b", 0.0471, 0.3437, 0.2856]], "relaxed_in": "r²SCAN", "starting_structure": "a measured one from the Crystallography Open Database"}, "values": {"band_gap_by_CAM-B3LYP_in_eV": 8.57}, "notes_on_the_results": {"notes": ["Band gap (CAM-B3LYP): 8.57 eV, indirect, from a point near k = (0.01, 0.03, 0.47) to Γ. At their nearest, the two edges' k-points lie 0.22 Å⁻¹ apart. The least direct gap is 8.59 eV, at Γ. r²SCAN's own gap is 4.36 eV, and its least direct gap is 4.39 eV. Here k is in the reciprocal axes of the conventional cell."]}, "run_times": {"this_calculation": ["CAM-B3LYP single point (10 atoms, 4×4×4 k-mesh): 7 s on 16 vCPUs (AMD EPYC).", "The DFT code, double-range-separated hybrid single point with band energies (10 atoms, 4×4×4 k-mesh, bands at 3 k-points): 11 s on 16 vCPUs (AMD EPYC).", "Together these used 4.8 vCPU-minutes."]}}